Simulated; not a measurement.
{"formula": "GaP", "space_group": "F-43m", "property": "the optical frequencies, with the atoms that move in each", "method": {"name": "lattice dynamics at Γ, starting from the crystal as relaxed in optB88-vdW", "program": "VASP 6.6.1", "run_in": "optB88-vdW", "as_run": ["VASP calculated the vibrations at Γ from displacements in optB88-vdW, for the relaxed crystal."], "in_general": "The harmonic frequencies at the zone centre of the primitive cell are calculated in the ground state's own method and magnetic order, for a metal or an insulator. They leave out the longitudinal shift, anharmonicity and the rest of the zone, so they can't show that a crystal is stable. Against 15 or more crystals' measurements, r²SCAN's and HSE06's highest frequency was typically 2 or 3% off, more if soft. Our DFT code gives the force constants, or VASP the forces on displaced atoms, from which our own scripts take them. The scripts impose the crystal's symmetry and the acoustic sum rule, and find the modes."}, "notes": ["VASP calculated the vibrations at Γ from displacements in optB88-vdW, for the relaxed crystal."], "structure": {"cell": {"a": 5.506}, "sites": [["Ga", "4a", 0, 0, 0], ["P", "4c", 0.25, 0.25, 0.25]], "relaxed_in": "optB88-vdW", "starting_structure": "a measured one from the Crystallography Open Database"}, "values": {"lowest_optical_vibration_at_Γ_in_cm⁻¹": 345, "highest_vibration_at_Γ_without_the_longitudinal_shift_in_cm⁻¹": 345}, "notes_on_the_results": {"notes": ["Optical vibrations at Γ in cm⁻¹: 345 (×3). Its kinetic energy is 69% P and 31% Ga. In a polar crystal these are the transverse frequencies.", "Each element's frequency in cm⁻¹, if one of its atoms moved in every primitive cell, all in step, with the other atoms held, as a root mean square over sites and directions: Ga 191 and P 287. That leaves out the forces between an atom and its own copies, the nearest 3.9 Å away, so an atom that moved alone could be far faster. The root mean square of all the frequencies at Γ, with the three acoustic ones as zero, is 244 cm⁻¹."]}, "run_times": {"this_calculation": ["VASP, optB88-vdW forces in one displaced cell for Γ phonons, 2 runs (2 atoms, 8×8×8 k-mesh): 22 to 71 s each on 16 vCPUs (Intel Xeon)."]}}